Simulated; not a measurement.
{"formula": "Rb2CN2", "space_group": "C2/m", "property": "relaxed structure and formation energy", "method": {"name": "r²SCAN", "program": "dft", "known_error": "On compounds other than oxides and halides in our tests, it missed measured formation enthalpies by 0.06 eV per atom and volumes by 1.6% on average. Its competing phases and elements may have used any of our builds. Put on one zero, their energies agreed within 0.13 meV per atom in nine of ten, but about one magnetic run in fifty ended in another state."}, "notes": ["A learned potential took the relaxation's first steps, and DFT finished it. No distortion of lower symmetry was looked for, except any that an order of spins or orbitals brings, so the crystal may be unstable against one.", "The hull is built from a list of measured and predicted phases of these elements, in the same method. Most of those were relaxed by a learned potential and then loosely by DFT, which in a few left the potential's cell as it was.", "The formation energy is relative to bcc Rb, graphite and N₂ molecules.", "The relaxed crystal is itself among the listed phases, one from the Materials Project.", "The gap in r²SCAN is typically 20 to 30% too narrow, by our tests."], "values": {"formation_energy_eV_per_atom": -0.561, "energy_above_hull_meV_per_atom": 0, "cohesive_energy_eV_per_atom": 4.3, "band_gap_eV": 3.46, "gap_is_direct": true, "least_direct_gap_eV": 3.46, "density_g_per_cm3": 3.39, "volume_Å3_per_atom": 20.65, "magnetic_order": "none", "dimensions_of_bonding": 3, "is_polar": false, "nearest_neighbours_Å": {"C–N": 1.24, "Rb–N": 2.94}, "neighbours": {"Rb": "5 N (1 at 2.94, 3 at 3.04 and 1 at 3.13 Å) and 1 C at 3.00 Å [1 more N at 3.35 Å]", "C": "2 N at 1.24 Å (180° apart) and 2 Rb at 3.00 Å", "N": "1 C at 1.24 Å and 5 Rb (1 at 2.94, 3 at 3.04 and 1 at 3.13 Å)"}, "shortest_distances_of_other_pairs_Å": {"Rb–Rb": 3.43}, "lowest_mixture_of_other_formulas": [{"formula": "RbCN", "space_group": "Cc", "share_of_atoms": 0.6, "formation_energy_eV_per_atom": -0.364, "structure_is_by_analogy": true}, {"formula": "RbN2", "space_group": "Cmcm", "share_of_atoms": 0.3, "formation_energy_eV_per_atom": -0.19, "structure_is_from": "Alexandria"}, {"formula": "Rb", "share_of_atoms": 0.1}], "energy_above_that_mixture_meV_per_atom": -286}, "structure": {"cell": {"a": 6.083, "b": 5.989, "c": 5.979, "beta": 108.53}, "sites": [["Rb", "4i", 0.3234, 0, 0.7126], ["C", "2a", 0, 0, 0], ["N", "4i", 0.1545, 0, 0.1935]], "relaxed_in": "r²SCAN", "before_relaxation": {"source": "a calculated one from the Materials Project", "space_group": "C2/m", "cell": {"a": 6.08, "b": 5.995, "c": 5.985, "beta": 108.51}, "sites": [["Rb", "4i", 0.324, 0, 0.7126], ["C", "2a", 0, 0, 0], ["N", "4i", 0.154, 0, 0.1942]]}}, "notes_on_the_results": {"notes": ["Only estimates put some other structures of this formula higher, so one may still be lower. They rest partly on a stored DFT result in the DFT code's r²SCAN, and partly on a structure that a learned potential relaxed, and DFT didn't. Of those with another symmetry than this one, the nearest is in space group I4/mmm, and is estimated to lie about 65 meV per atom higher.", "No moments survive from a start with parallel spins.", "The band gap is direct, at Γ."]}, "run_times": {"relaxation_and_ground_state": ["r²SCAN single point, 2 runs (5 atoms): 5 s (96 k-points, spin-polarised) and 7 s (400 k-points) on 4 vCPUs.", "r²SCAN relaxation (5 atoms, 96 k-points, 6 steps): 7 s on 4 vCPUs (Intel Xeon 6975P-C).", "r²SCAN single point with band energies, 2 runs (5 atoms, 96 k-points): 5 s (bands at 200 k-points) and 5 s (bands at 21 k-points) on 4 vCPUs.", "Together these used 1.9 vCPU-minutes."]}}